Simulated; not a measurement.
{"formula": "TiTaS4", "space_group": "C2/m", "property": "electric field gradients and quadrupole couplings", "method": {"name": "r²SCAN+rVV10", "program": "dft", "known_error": "In our tests on 74 crystals, 83 quadrupole couplings of various elements lay typically 10% from the measured ones, and within 25% four times in five, though small ones can be far off."}, "notes": ["The gradients are for atoms at rest. Vzz is the tensor's principal value of largest size. A coupling is the size of eQVzz/h, for the isotope's tabulated quadrupole moment Q (Stone, IAEA, INDC(NDS)-0833, 2021). A site's number counts its element's sites in the structure's order.", "Spin–orbit coupling is left out, which can move the gradients at and beside Ta. In our tests it moved some heavy elements' by next to nothing, and Bi's in Bi₂Se₃ by over half."], "caution": "Some of these results are doubtful; see the notes after them.", "structure": {"cell": {"a": 13.116, "b": 3.383, "c": 5.869, "beta": 116.69}, "sites": [["Ti", "2a", 0, 0, 0], ["Ta", "2d", 0, 0.5, 0.5], ["S", "4i", 0.1264, 0, 0.4573], ["S", "4i", 0.376, 0, 0.0407]], "relaxed_in": "r²SCAN+rVV10", "starting_structure": "a calculated one from the Alexandria database"}, "values": {"sites": {"Ti": {"Vzz_1e21_V_per_m2": -2.87, "asymmetry": 0.24, "Vzz_axis": "at 54° to its shortest bond (to S)", "isotope": "49Ti", "quadrupole_coupling_size_MHz": 17.2, "highest_NQR_line_MHz": 3.65}, "Ta": {"Vzz_1e21_V_per_m2": -13.6, "asymmetry": 0.33, "isotope": "181Ta", "quadrupole_coupling_size_MHz": 1040, "highest_NQR_line_MHz": 220}, "S1": {"Vzz_1e21_V_per_m2": -1.25, "asymmetry": 0.05, "isotope": "33S", "quadrupole_coupling_size_MHz": 2.09, "highest_NQR_line_MHz": 1.05}, "S2": {"Vzz_1e21_V_per_m2": -1.27, "asymmetry": 0.26, "isotope": "33S", "quadrupole_coupling_size_MHz": 2.13, "highest_NQR_line_MHz": 1.08}}}, "ground_state": {"method": "r²SCAN+rVV10", "program": "dft", "energy_above_hull_meV_per_atom": 1, "magnetic_order": "none"}, "notes_on_the_results": {"notes": ["At Ta, S1 and S2, a coarser mesh of k-points may change the gradient by up to a quarter, or by 0.04 × 10²¹ V/m² where it is small."]}, "run_times": {"this_property": ["r²SCAN+rVV10 single point with electric field gradients, 2 runs (6 atoms): 11 s (1,536 k-points) and 18 s (3,456 k-points) on 16 vCPUs (AMD EPYC)."]}}